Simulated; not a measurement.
{"defect": "a vacancy of O", "place": "6.0 Å into the β-Ga₂O₃ from interface 1, β-Ga₂O₃(-201) under amorphous Al₂O₃", "stack": "amorphous Al₂O₃ on β-Ga₂O₃(-201)", "series": ["the O vacancy in a stack of amorphous Al₂O₃ on β-Ga₂O₃(-201), by its depth at interface 1, β-Ga₂O₃(-201) under amorphous Al₂O₃"], "model": "The clean cell has 270 atoms and is 10.6 × 10.6 Å in the plane. It repeats 14 Å of β-Ga₂O₃ and 11 Å of amorphous Al₂O₃, with no vacuum. The periodic stack has 14 Å of β-Ga₂O₃(-201), at its own lattice, and 11 Å of amorphous Al₂O₃, with two abrupt interfaces and no hydrogen. The glass was melted and quenched between the crystal's faces, with springs to keep the crystal whole, on the learned potential NEP89, and then annealed on the learned potential PET-MAD, while a restraint kept the layers from polarising along the normal. This one was chosen from 8 that r²SCAN relaxed, by their energies, gaps, built-in fields and odd coordinations. r²SCAN aged it by keeping whichever of 350 local disturbances lowered it, and relaxed its atoms and its period. It keeps a mean in-plane tension of 4 GPa, the interfaces' own included. It is one model of many possible local structures. The Al₂O₃ has partly ordered, following the crystal, with its O in five planes, so it is no true glass, though its band edges are taken as the glass's.", "method": "Plane-wave PAW DFT in our DFT code, with waves that fade out about a cutoff of 510 eV and end at 561, the one k-point (¼, ¼, ¼) and 0.01 eV of Gaussian smearing. The meta-GGA r²SCAN and the screened hybrid HSE06 each relaxed all the atoms, at a fixed lattice. The learned potential PET-MAD, which knows no charge, relaxed 52 starts near this site and proposed 12 forms. Rough neutral single points, and then the relaxed states' orbitals, suggested which charges could be stable with the Fermi level between about 0.0 and 4.4 eV on HSE06's scale below. No charge past ±4 was tried, nor past ±2 in a cell that differs from the clean one only by an O atom or an added H. r²SCAN relaxed the likeliest forms, and some that were built by rule, with the charge +2, +1, 0 or −1. In each charge that it held, it also relaxed any new form among the lowest two that another learned potential found from those forms and 32 or more distortions. That search had two rounds, whose starts and forms are counted together, repeats included. The second had more and other distortions, and handed up to twice as many forms to r²SCAN. HSE06 relaxed the lowest of them and further starts, with the charge +2, +1, 0 or −1. Each charge's lowest state was then solved again, in every functional, with a free spin and a search for lower electronic states. A charge counts only if it stays at the defect. Its periodic images are removed by this study's own solution of Komsa and Pasquarello's model, with a Gaussian charge and a fitted dipole between layers of calculated permittivity, lined up at the far atoms. As a check, HSE06 relaxed each state again in a cell of twice the area, without that search. A layer's band edges are calculated apart, in the same functional on a k-mesh, and lined up by the potential at its inner atoms. They are the bulk material's, and lack a thin layer's confinement, though a monolayer's are those of the lone sheet. A crystal's have r²SCAN's shift from spin–orbit coupling, which nothing else has, and a glass's lie in the tails of its bands. No energy has vibrations or temperature.", "known_errors": "Against 10 measured levels of dangling bonds at Si and SiC under SiO₂, HSE06 was 0.58 eV off on average (28% of the gap). That failed our check, as it did no better between like cases than predicting no change. On Si its +1/0 levels were on average 0.31 eV too low (28%), and its 0/−1 levels 0.13 eV too high (12%). On SiC those of a C adatom over a second-layer C, which may not be the measured centre, were 2.01 eV too high (62%). Against 46 measured levels of main-group defects in bulk crystals, placed in the middle of such stacks' channels, HSE06 gave a value for 43, and was 0.13 eV off on average (7% of the gap). That missed our marks, but beat predicting no change between like cases. Against 24 measured levels of transition metals placed likewise, HSE06 was 0.18 eV off on average (13% of the gap). That passed our check. Against 9 measured levels in insulators, which are less surely assigned, HSE06 gave a value for 7, and was 0.54 eV off on average (8% of the insulator's calculated gap), mostly too low. That missed our marks, but beat predicting no change between like cases. Against 36 measured valence offsets at insulators, HSE06 was 0.73 eV off on average (36% of their size), mostly too low. That missed our marks, but beat predicting no change between like cases. HSE06's isotropic hyperfine couplings were a median of 22% from 9 measured ones. That missed our marks, but beat predicting no change between like cases. This stack's HSE06 barrier for holes from β-Ga₂O₃ into amorphous Al₂O₃, as a mean over its interfaces, is 0.77 eV (14% of the latter layer's calculated gap) under the median of 3 laboratories' measurements, which span 0.8 eV. A 4×4 k-mesh moved r²SCAN's formation energies of seven defects by up to 0.03 eV (about 1%) in a stack on Si that is 12 Å wide, and a Si vacancy's by 0.18 eV (about 5%) in one of 11 Å. The search for forms had one round unless the method says two, and it can miss a lower one, above all in a glass. After one round, a harder search put some charge over 0.1 eV lower in r²SCAN in 18 of 70 random defects, by 0.55 eV on average (19% of those formation energies) and up to 1.3. After two, a third round did so in 8 of 50 others, by 0.47 eV on average (23% of those formation energies) and up to 1.0. A state with fewer than two unpaired electrons had our DFT code's light search for lower electronic states, and its standard one lowered none of 180 such states. In 139 defects, VASP's r²SCAN levels on the same structures differed by 0.02 eV on average (0.8% of the first layer's HSE06 gap).", "notes": ["In HSE06 the valence band of amorphous Al₂O₃ reaches into the gap of β-Ga₂O₃, to 0.70 eV, so a level or a Fermi level under that lies in that band."], "conventions": "Edges, levels and orbitals count from each functional's own valence edge of β-Ga₂O₃, where that layer comes nearest to the defect. A formation energy has the Fermi level there, and exchanges atoms with O₂ molecules. Atoms keep their numbers in the clean stack. The near atoms' places count from the defect's centre, with z across the layers. Each is at its periodic image nearest that, so a bond may cross the cell's edge. An IAO charge is an atom's charge in our DFT code's intrinsic atomic orbitals. A distortion includes any shift of whole layers against each other, which so small a cell can exaggerate.", "the_site_in_the_clean_stack_in_HSE06": {"atoms": [{"atom": "O65", "bonds_angstrom": ["Ga 1.872", "Ga 2.011", "Ga 2.064", "Ga 2.070"], "bond_angles_degrees": [94.1, 99.0, 99.2, 115.3, 121.2, 123.0], "iao_charge": -0.74}], "distances_between_its_neighbours_angstrom": [3.03, 3.1, 3.11, 3.28, 3.44, 3.46]}, "band_edges_eV": {"HSE06": {"β-Ga₂O₃": {"valence": 0.0, "conduction": 4.19}, "amorphous Al₂O₃": {"valence": 0.7, "conduction": 6.13}}, "HISS": {"β-Ga₂O₃": {"valence": 0.0, "conduction": 5.35}, "amorphous Al₂O₃": {"valence": 0.76, "conduction": 7.27}}, "TASK": {"β-Ga₂O₃": {"valence": 0.0, "conduction": 4.22}, "amorphous Al₂O₃": {"valence": 0.75, "conduction": 6.86}}, "r²SCAN": {"β-Ga₂O₃": {"valence": 0.0, "conduction": 3.02}, "amorphous Al₂O₃": {"valence": 0.69, "conduction": 5.06}}, "G₀W₀ from HSE06, in the bulk crystal, on HSE06's scale, with no like correction to the defect's levels": {"known_error": "G₀W₀'s edges aren't shown to be better than the hybrids'. It has no vertex terms or vibrations, its gap of Si is 1.41 eV, or 26% over the 1.12 measured at room temperature, and a start from r²SCAN made seven crystals' gaps 6 to 15% narrower.", "β-Ga₂O₃": {"valence": -1.09, "conduction": 4.38}}}, "lowest held charges as the Fermi level rises through the gap of β-Ga₂O₃": {"HSE06": ["+2", "0"], "HISS": ["+2", "0"], "TASK": ["+2", "0"], "r²SCAN": ["+2", "0"]}, "charge_transition_levels": [{"charges": "+2/+1", "eV": {"HSE06": 3.59, "HISS": 4.33, "TASK": 2.77, "r²SCAN": 2.59}, "against β-Ga₂O₃": {"in the gap": ["HSE06", "HISS", "TASK", "r²SCAN"]}, "in_HSE06": {"both_charges_can_be_the_lowest": false, "mass_weighted_distortion_angstrom_root_u": 8.9, "note": "The two charges differ in their bonds, so the distortion and any relaxation energy include that rebonding, which may have a barrier.", "from the edges of β-Ga₂O₃, eV": {"over_valence": 3.59, "under_conduction": 0.6}, "from the edges of amorphous Al₂O₃, eV": {"over_valence": 2.9, "under_conduction": 2.54}, "at the fixed atoms of charge +2": {"vertical_level_eV": 4.54, "relaxation_energy_eV": 0.94}, "at the fixed atoms of charge +1": {"vertical_level_eV": 1.45, "relaxation_energy_eV": 2.14}, "eV in a cell of twice the area": 3.48}}, {"charges": "+2/0", "eV": {"HSE06": 3.22, "HISS": 3.96, "TASK": 2.47, "r²SCAN": 2.28}, "against β-Ga₂O₃": {"in the gap": ["HSE06", "HISS", "TASK", "r²SCAN"]}, "in_HSE06": {"both_charges_can_be_the_lowest": true, "mass_weighted_distortion_angstrom_root_u": 12.2, "note": "The two charges differ in their bonds, so the distortion and any relaxation energy include that rebonding, which may have a barrier.", "from the edges of β-Ga₂O₃, eV": {"over_valence": 3.22, "under_conduction": 0.97}, "from the edges of amorphous Al₂O₃, eV": {"over_valence": 2.52, "under_conduction": 2.91}, "eV in a cell of twice the area": 3.16}}, {"charges": "+1/0", "eV": {"HSE06": 2.85, "HISS": 3.6, "TASK": 2.16, "r²SCAN": 1.98}, "against β-Ga₂O₃": {"in the gap": ["HSE06", "HISS", "TASK", "r²SCAN"]}, "in_HSE06": {"both_charges_can_be_the_lowest": false, "mass_weighted_distortion_angstrom_root_u": 3.9, "from the edges of β-Ga₂O₃, eV": {"over_valence": 2.85, "under_conduction": 1.34}, "from the edges of amorphous Al₂O₃, eV": {"over_valence": 2.15, "under_conduction": 3.29}, "at the fixed atoms of charge +1": {"vertical_level_eV": 4.0, "relaxation_energy_eV": 1.16}, "at the fixed atoms of charge 0": {"vertical_level_eV": 1.54, "relaxation_energy_eV": 1.31}, "eV in a cell of twice the area": 2.84}}], "U = E(q+1) + E(q−1) − 2E(q), in eV, by q": {"+1": {"HSE06": -0.75, "HISS": -0.73, "TASK": -0.61, "r²SCAN": -0.61}}, "charge_states": [{"charge": "+2", "formation_energy_eV": {"HSE06": -1.48, "HISS": -2.47, "r²SCAN": 0.61}, "in_HSE06": {"net_spin_moment_mu_B": 0, "atoms": [{"atom": "Ga42", "bonds_angstrom": {"O105": 1.799, "O99": 1.805, "O92": 1.807, "O136": 2.056}, "bond_angles_degrees": [85.4, 85.6, 115.6, 116.0, 116.0, 133.2], "iao_charge": 1.14, "iao_charge_in_the_clean_stack": 1.14}, {"atom": "Ga33", "bonds_angstrom": {"O86": 1.842, "O76": 1.897, "O79": 1.932, "O70": 2.0, "O62": 2.093}, "iao_charge": 1.14, "iao_charge_in_the_clean_stack": 1.12}, {"atom": "Ga27", "bonds_angstrom": {"O74": 1.845, "O75": 1.914, "O83": 1.919, "O62": 1.972, "O66": 2.052}, "iao_charge": 1.13, "iao_charge_in_the_clean_stack": 1.12}, {"atom": "Ga26", "bonds_angstrom": {"O71": 1.844, "O84": 1.902, "O75": 1.927, "O70": 1.976, "O63": 2.061}, "iao_charge": 1.14, "iao_charge_in_the_clean_stack": 1.12}], "distances_across_the_defect_angstrom": {"Ga27–Ga26": 3.33, "Ga33–Ga27": 3.41, "Ga33–Ga26": 3.43, "Ga42–Ga33": 4.4, "Ga42–Ga26": 4.46, "Ga42–Ga27": 4.5}, "new_bonds_angstrom": {"Ga42–O136": 2.06}, "largest_move_of_a_host_atom_angstrom": {"within 5 Å": 0.98, "beyond": 0.17}, "localised_orbitals": [{"eV": 4.25, "spin": "both", "filling": 0.0, "share_on_the_near_atoms": 0.38, "largest_shares": {"Ga27": 0.05, "Ga33": 0.05, "Ga26": 0.05, "O70": 0.03}}], "included_correction_for_periodic_images_eV": 0.25, "near_atoms_angstrom": {"Ga33": [-1.32, 1.37, -1.16], "Ga27": [-0.43, -1.93, -1.18], "Ga26": [1.97, 0.38, -1.14], "O70": [0.53, 1.47, -1.93], "O75": [1.17, -1.18, -1.93], "O62": [-1.5, -0.52, -2.05], "O76": [-2.67, 0.66, -0.03], "O79": [-0.6, 2.75, -0.02], "Ga42": [-0.03, 0.06, 2.84], "O83": [0.59, -2.78, 0.2], "O92": [-0.56, -1.59, 2.35], "O84": [2.81, -0.67, 0.2], "O99": [1.64, 0.54, 2.33], "O66": [-2.14, -2.1, -0.06], "O63": [2.19, 2.1, -0.03], "O105": [-1.27, 1.35, 2.72], "Ga36": [2.3, -2.35, 0.78], "O86": [-2.3, 2.37, -2.36], "O74": [-1.08, -3.37, -2.12], "O71": [3.44, 0.97, -2.08], "O136": [0.89, -0.87, 4.42]}}, "change of HSE06's formation energy in a cell of twice the area, eV": 0.12}, {"charge": "+1", "formation_energy_eV": {"HSE06": 2.12, "HISS": 1.86, "r²SCAN": 3.19}, "in_HSE06": {"net_spin_moment_mu_B": 1, "atoms": [{"atom": "Ga42", "bonds_angstrom": {"O105": 1.832, "O99": 1.839, "O92": 1.841}, "bond_angles_degrees": [108.6, 109.0, 109.6], "iao_charge": 0.88, "iao_charge_in_the_clean_stack": 1.14}, {"atom": "Ga33", "bonds_angstrom": {"O86": 1.87, "O76": 1.905, "O79": 1.937, "O70": 2.005, "O62": 2.089}, "iao_charge": 1.07, "iao_charge_in_the_clean_stack": 1.12}, {"atom": "Ga27", "bonds_angstrom": {"O74": 1.866, "O83": 1.917, "O75": 1.922, "O62": 1.975, "O66": 2.055}, "iao_charge": 1.09, "iao_charge_in_the_clean_stack": 1.12}, {"atom": "Ga26", "bonds_angstrom": {"O71": 1.865, "O84": 1.902, "O75": 1.935, "O70": 1.978, "O63": 2.063}, "iao_charge": 1.09, "iao_charge_in_the_clean_stack": 1.12}], "distances_across_the_defect_angstrom": {"Ga27–Ga26": 3.26, "Ga33–Ga27": 3.32, "Ga33–Ga26": 3.34, "Ga42–Ga33": 3.37, "Ga42–Ga26": 3.6, "Ga42–Ga27": 3.63}, "largest_move_of_a_host_atom_angstrom": {"within 5 Å": 0.17, "beyond": 0.07}, "hirshfeld_spins": {"Ga42": 0.36, "Ga33": 0.08, "Ga26": 0.06, "Ga27": 0.06}, "hyperfine_couplings_MHz": [{"atom": "Ga42", "isotope": "Ga-69", "isotropic": 1728.4, "principal_values": [1655.4, 1656.2, 1873.6]}, {"atom": "Ga33", "isotope": "Ga-69", "isotropic": 98.7, "principal_values": [90.5, 91.0, 114.7]}, {"atom": "Ga26", "isotope": "Ga-69", "isotropic": 65.8, "principal_values": [60.0, 60.3, 77.0]}, {"atom": "Ga27", "isotope": "Ga-69", "isotropic": 63.3, "principal_values": [57.5, 57.7, 74.7]}], "localised_orbitals": [{"eV": 1.95, "spin": "up", "filling": 1.0, "share_on_the_near_atoms": 0.88, "largest_shares": {"Ga42": 0.34, "Ga33": 0.06, "O92": 0.06, "O99": 0.06}}, {"eV": 3.72, "spin": "down", "filling": 0.0, "share_on_the_near_atoms": 0.76, "largest_shares": {"Ga42": 0.25, "Ga33": 0.07, "Ga27": 0.06, "Ga26": 0.06}}], "included_correction_for_periodic_images_eV": 0.07, "near_atoms_angstrom": {"Ga42": [-0.15, 0.18, 1.86], "Ga33": [-1.28, 1.33, -1.1], "Ga27": [-0.43, -1.88, -1.12], "Ga26": [1.92, 0.38, -1.08], "O70": [0.53, 1.5, -1.93], "O75": [1.16, -1.18, -1.94], "O62": [-1.52, -0.52, -2.04], "O76": [-2.7, 0.66, -0.02], "O79": [-0.59, 2.77, 0.0], "O83": [0.6, -2.78, 0.22], "O84": [2.81, -0.68, 0.23], "O92": [-0.59, -1.52, 2.4], "O99": [1.57, 0.58, 2.4], "O66": [-2.16, -2.11, -0.03], "O63": [2.19, 2.12, 0.0], "O105": [-1.29, 1.37, 2.65], "Ga36": [2.3, -2.36, 0.8], "O86": [-2.27, 2.35, -2.32], "O74": [-1.07, -3.34, -2.09], "O71": [3.41, 0.96, -2.04]}}, "change of HSE06's formation energy in a cell of twice the area, eV": 0.01, "higher_forms_without_the_electronic_search": {"r²SCAN": [{"eV_higher": 0.38, "net_spin_moment_mu_B": 1, "new_bonds_angstrom": {"Ga42–O136": 2.18}}]}}, {"charge": "0", "formation_energy_eV": {"HSE06": 4.96, "HISS": 5.46, "r²SCAN": 5.17}, "in_HSE06": {"net_spin_moment_mu_B": 0, "atoms": [{"atom": "Ga42", "bonds_angstrom": {"O99": 1.913, "O92": 1.916, "O105": 1.928}, "bond_angles_degrees": [98.3, 98.7, 100.7], "iao_charge": 0.67, "iao_charge_in_the_clean_stack": 1.14}, {"atom": "Ga33", "bonds_angstrom": {"O76": 1.921, "O79": 1.946, "O86": 1.961, "O70": 2.039, "O62": 2.13}, "iao_charge": 0.98, "iao_charge_in_the_clean_stack": 1.12}, {"atom": "Ga27", "bonds_angstrom": {"O74": 1.901, "O83": 1.922, "O75": 1.934, "O62": 1.972, "O66": 2.059}, "iao_charge": 1.06, "iao_charge_in_the_clean_stack": 1.12}, {"atom": "Ga26", "bonds_angstrom": {"O71": 1.899, "O84": 1.908, "O75": 1.947, "O70": 1.974, "O63": 2.064}, "iao_charge": 1.06, "iao_charge_in_the_clean_stack": 1.12}], "distances_across_the_defect_angstrom": {"Ga42–Ga33": 2.91, "Ga33–Ga27": 3.16, "Ga33–Ga26": 3.17, "Ga27–Ga26": 3.18, "Ga42–Ga26": 3.26, "Ga42–Ga27": 3.28}, "largest_move_of_a_host_atom_angstrom": {"within 5 Å": 0.32, "beyond": 0.03}, "localised_orbitals": [{"eV": 1.98, "spin": "both", "filling": 1.0, "share_on_the_near_atoms": 0.88, "largest_shares": {"Ga42": 0.31, "Ga33": 0.1, "O99": 0.05, "Ga27": 0.05}}], "included_correction_for_periodic_images_eV": -0.01, "near_atoms_angstrom": {"Ga42": [-0.14, 0.16, 1.54], "Ga33": [-1.19, 1.25, -0.94], "Ga27": [-0.43, -1.81, -1.06], "Ga26": [1.86, 0.38, -1.03], "O70": [0.56, 1.55, -1.94], "O75": [1.15, -1.17, -1.97], "O62": [-1.55, -0.53, -2.06], "O76": [-2.77, 0.66, -0.01], "O83": [0.62, -2.8, 0.22], "O92": [-0.57, -1.5, 2.39], "O79": [-0.58, 2.83, 0.01], "O99": [1.54, 0.56, 2.38], "O84": [2.82, -0.69, 0.22], "O66": [-2.18, -2.11, -0.02], "O63": [2.2, 2.13, 0.01], "O105": [-1.26, 1.33, 2.59], "Ga36": [2.31, -2.36, 0.8], "O86": [-2.21, 2.29, -2.25], "O74": [-1.06, -3.3, -2.06], "O71": [3.38, 0.95, -2.03]}}, "change of HSE06's formation energy in a cell of twice the area, eV": 0.0}], "to_add_to_HSE06's_formation_energies_eV": {"with O from β-Ga₂O₃ that is in equilibrium with the element Ga": -3.27}, "charges_tried_and_not_held": {"HSE06": {"−1": "an electron lay in the stack's own empty states, wholly or in part"}, "r²SCAN": {"−1": "an electron lay in the stack's own empty states, wholly or in part"}}, "agreement_of_the_functionals": {"formation_energies_of_one_sign": "2 of 3"}, "run_times": ["r²SCAN relaxation in our DFT code, 7 runs (269 to 270 atoms): 60 to 196 s each on 16 vCPUs (AMD EPYC, Intel Xeon, Intel Xeon 6975P-C).", "search of the defect's forms with the learned potential PET-MAD, 2 runs (269 atoms): 241 to 329 s each on 16 vCPUs (AMD EPYC, Intel Xeon).", "r²SCAN single point with a search for lower states in our DFT code (270 atoms): 108 s on 16 vCPUs (AMD EPYC).", "r²SCAN rough single points on the proposed forms in our DFT code, 4 runs (269 atoms): 70 to 157 s each on 16 vCPUs (AMD EPYC 9755, Intel Xeon 6975P-C).", "r²SCAN relaxation in our DFT code, 6 runs (269 atoms): 12 to 19 s each on one H100.", "relaxations with a learned potential, and not DFT, 6 runs (269 atoms): 8 to 17 s each on one shared H100.", "r²SCAN single point with a search for lower states in our DFT code, 3 runs (269 atoms): 11 to 17 s each on one H100.", "HSE06 relaxation in our DFT code (270 atoms): 278 s on 16 vCPUs (AMD EPYC).", "HSE06 single point with a search for lower states in our DFT code (270 atoms): 558 s on 32 vCPUs (AMD EPYC).", "HSE06 relaxation in our DFT code, 8 runs (269 to 540 atoms): 14 to 57 s each on one H100.", "HSE06 single point with a search for lower states in our DFT code, 7 runs (269 atoms): 34 to 59 s each on one H100.", "HISS single point with a search for lower states in our DFT code, 3 runs (269 atoms): 50 to 52 s each on one H100.", "HISS single point with a search for lower states in our DFT code (270 atoms): 734 s on 32 vCPUs (AMD EPYC).", "TASK single point with a search for lower states in our DFT code, 3 runs (269 atoms): 11 to 13 s each on one H100.", "TASK single point with a search for lower states in our DFT code (270 atoms): 107 s on 16 vCPUs (AMD EPYC)."]}